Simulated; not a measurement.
{"material": "amorphous Sc₀.₉Hf₀.₁O₁.₅₅ on monolayer MoS₂", "family": "amorphous insulators on monolayer channels", "design": {"channel": "MoS2", "host": "Sc", "guest": "Hf", "share": 0.1, "nitrogen": 0}, "what": "one periodic stack of amorphous Sc₀.₉Hf₀.₁O₁.₅₅ and monolayer MoS₂, with two interfaces", "formula": "Hf5Mo12Sc42H8O77S24", "method": "A stack is periodic, with one perfect trigonal prismatic sheet of 12 formula units between the two faces of a film of the insulator. The film was melted and quenched alone by the learned potential PET-MAD, with every mass set to 25 u, and four hydrogens on each face, which extra anions balance (two H₂O in an oxide). Restraints kept it within 21 Å, the anions apart, and each hydrogen on an anion near its face. That potential, with D3's dispersion, laid the sheet on the film and set the stack's height. Then r²SCAN+rVV10 relaxed its atoms for up to about eight steps at Γ, and r²SCAN at one other k-point lined up the sheet and the film's middle by the potentials at their atoms. The insulator's edges are medians over 6 cells of the glass alone, which PET-MAD quenched and r²SCAN relaxed. They are from PBE0 with 1/ε∞ of exact exchange, in one snapshot of PET-MAD's zero-point and 300 K vibrations. The sheet is cut from the 2H crystal, as r²SCAN+rVV10 relaxes that. Its edges are the free sheet's in HSE06, each moved as spin–orbit coupling moves r²SCAN's. The code is our DFT code, but for the crystal, the spin–orbit shifts and the glass's ε∞, which are VASP's.", "check_against_measurements": {"summary": "This method failed its check, against 20 barriers for holes by photoemission on MoS₂ and WS₂ of one or more layers. A change of insulator was 1.31 eV off (root mean square), where 0.5 was allowed and predicting no change gives 1.28. The values were 1.0 eV off, and the worst, one each of TiO₂ and ZnO, 2.5 eV. Three changes of channel on silica were 0.95 eV off, against 0.57. Six conduction edges by internal photoemission were from 0.4 eV too low to 1.4 eV too high. These figures are from before hydrogen was tethered to the anions in the melt. The channel's gap, which the barrier for electrons subtracts, is unchecked, as are the density, the permittivity and the bonds.", "properties": {}}, "caveats": ["The barriers rest on the dipoles of the film's faces, which the potential and the assumed amount of hydrogen set, and the standard errors leave that out. The potential feels no long-range field, and nothing keeps a film unpolarised. So a stack's barriers are for the film's middle, between faces whose own can differ by 2 eV. An insulator that is grown on a sheet may meet it quite differently, and its screening of the sheet's gap isn't included.", "A stack has a gap if r²SCAN gives it over 0.3 eV at its one k-point. The others are averaged in, and the mean is unsound if they are the majority.", "By our own rule, a cell is partly crystallised if its cations' strongest Bragg peak is over half a perfect crystal's. Glassy ones have 0.15 to 0.4 of it, and some lie between.", "The hybrid's gaps of these glasses can miss those of real films by about 2 eV either way. Silica's is 9.9 eV against a measured 8.9 (Afanas'ev and Stesmans, 2000).", "The quick quench leaves defects in some films, such as molecules of water, or silicon with under four anions."], "this_stack": {"electron_barrier_ev": 2.724, "hole_barrier_ev": 1.036, "r2scan_gap_at_one_k_point_ev": 1.927}, "mean_of_all_stacks": {"electron_barrier_ev": 2.946, "hole_barrier_ev": 0.813, "percent_with_a_gap": 100.0}, "partly_crystallised": false, "strongest_bragg_peak_of_the_cations": 0.337, "closest_pair_across_without_hydrogen": {"atoms": "S–O", "angstrom": 2.84}, "hydrogens_on_no_anion": 0, "oxygens_with_two_or_more_hydrogens": 0, "quench_ps": 14.1, "structure_from_learned_potential": {"lattice_angstrom": [[11.0, 0.0, 0.0], [-5.5, 9.526, 0.0], [0.0, 0.0, 24.571]], "sites_fractional": [["Mo", 0.1577, 0.6595, 0.0596], ["S", 0.8249, 0.3272, 0.9974], ["S", 0.8253, 0.325, 0.1241], ["Mo", 0.3248, 0.9936, 0.0592], ["S", 0.9911, 0.6584, 0.997], ["S", 0.9943, 0.6627, 0.1238], ["Mo", 0.1544, 0.1559, 0.0578], ["S", 0.8252, 0.8263, 0.9963], ["S", 0.8263, 0.8279, 0.1231], ["Mo", 0.3234, 0.4939, 0.0575], ["S", 0.9891, 0.1594, 0.9956], ["S", 0.992, 0.1591, 0.1224], ["Mo", 0.4915, 0.8262, 0.0592], ["S", 0.1553, 0.4928, 0.9956], ["S", 0.1591, 0.4933, 0.1223], ["Mo", 0.4928, 0.3263, 0.0594], ["S", 0.1577, 0.9909, 0.9951], ["S", 0.1577, 0.9934, 0.1222], ["Mo", 0.6593, 0.6613, 0.0604], ["S", 0.3234, 0.3245, 0.9956], ["S", 0.3205, 0.325, 0.1183], ["Mo", 0.8253, 0.9933, 0.0594], ["S", 0.494, 0.661, 0.9955], ["S", 0.4886, 0.658, 0.1221], ["Mo", 0.6586, 0.1603, 0.0601], ["S", 0.3245, 0.826, 0.9961], ["S", 0.3251, 0.827, 0.1226], ["Mo", 0.8283, 0.4934, 0.0618], ["S", 0.4934, 0.1606, 0.9961], ["S", 0.4907, 0.1601, 0.123], ["Mo", 0.9921, 0.8263, 0.0594], ["S", 0.6665, 0.4967, 0.9994], ["S", 0.6578, 0.4938, 0.1239], ["Mo", 0.9908, 0.3255, 0.0597], ["S", 0.6588, 0.9945, 0.9965], ["S", 0.6579, 0.9922, 0.1228], ["O", 0.1083, 0.2544, 0.6712], ["Hf", 0.2463, 0.3578, 0.3671], ["Sc", 0.8707, 0.5395, 0.4585], ["Sc", 0.8075, 0.2722, 0.5626], ["O", 0.8617, 0.9781, 0.3617], ["Sc", 0.67, 0.8339, 0.3941], ["O", 0.6967, 0.839, 0.849], ["O", 0.6251, 0.7913, 0.5515], ["O", 0.295, 0.7973, 0.387], ["O", 0.5122, 0.1294, 0.317], ["Sc", 0.1672, 0.842, 0.4275], ["O", 0.3204, 0.6601, 0.7767], ["O", 0.4112, 0.5152, 0.3329], ["Sc", 0.9155, 0.2316, 0.6985], ["O", 0.5741, 0.9061, 0.7533], ["O", 0.4012, 0.3557, 0.4229], ["O", 0.5237, 0.5407, 0.8031], ["O", 0.7866, 0.6613, 0.4238], ["Sc", 0.2172, 0.5672, 0.7031], ["O", 0.5784, 0.9235, 0.4377], ["O", 0.3874, 0.5279, 0.701], ["O", 0.8371, 0.5738, 0.7138], ["Sc", 0.8939, 0.7125, 0.3468], ["O", 0.1212, 0.9751, 0.4851], ["Sc", 0.0808, 0.0031, 0.2929], ["O", 0.6313, 0.588, 0.6254], ["Sc", 0.0477, 0.3293, 0.4729], ["O", 0.3554, 0.6156, 0.5325], ["O", 0.5972, 0.8872, 0.3292], ["Sc", 0.4911, 0.8235, 0.5091], ["O", 0.483, 0.0476, 0.6573], ["Sc", 0.9046, 0.5216, 0.6504], ["Sc", 0.4334, 0.3278, 0.8317], ["O", 0.9327, 0.0804, 0.2658], ["O", 0.8628, 0.5161, 0.3126], ["O", 0.8621, 0.1685, 0.5012], ["Hf", 0.1981, 0.0488, 0.7804], ["O", 0.8252, 0.9041, 0.4757], ["O", 0.5749, 0.7853, 0.6609], ["O", 0.1476, 0.8395, 0.7639], ["O", 0.9877, 0.9527, 0.7918], ["Sc", 0.562, 0.3992, 0.5929], ["O", 0.5485, 0.6567, 0.442], ["O", 0.2115, 0.3151, 0.5132], ["O", 0.4267, 0.198, 0.5453], ["O", 0.9149, 0.1737, 0.7816], ["Sc", 0.7579, 0.7696, 0.6579], ["O", 0.4854, 0.1043, 0.4361], ["O", 0.0157, 0.6618, 0.3956], ["Hf", 0.0327, 0.0377, 0.6482], ["O", 0.9697, 0.4321, 0.435], ["O", 0.9755, 0.8384, 0.6825], ["Sc", 0.7496, 0.8558, 0.2789], ["O", 0.7511, 0.184, 0.381], ["Sc", 0.3844, 0.4883, 0.481], ["O", 0.2334, 0.4877, 0.4291], ["O", 0.3423, 0.8433, 0.5538], ["Sc", 0.1232, 0.5573, 0.3834], ["O", 0.916, 0.8163, 0.2775], ["O", 0.5513, 0.4749, 0.5172], ["O", 0.7172, 0.1844, 0.7176], ["O", 0.0479, 0.133, 0.5761], ["O", 0.0256, 0.4151, 0.5539], ["Sc", 0.6822, 0.1348, 0.4585], ["O", 0.5207, 0.4512, 0.8984], ["Sc", 0.1579, 0.3514, 0.5913], ["O", 0.6864, 0.6884, 0.3338], ["Sc", 0.5256, 0.2864, 0.4673], ["Sc", 0.4859, 0.9625, 0.3672], ["Sc", 0.5099, 0.6906, 0.7505], ["O", 0.5891, 0.3283, 0.7896], ["O", 0.801, 0.6223, 0.8201], ["O", 0.8443, 0.6377, 0.5278], ["Sc", 0.3201, 0.3195, 0.6922], ["Sc", 0.8121, 0.9948, 0.5485], ["Sc", 0.5844, 0.5194, 0.3849], ["O", 0.0622, 0.6938, 0.6113], ["O", 0.2355, 0.0331, 0.2491], ["O", 0.5739, 0.3991, 0.3115], ["Hf", 0.5447, 0.1926, 0.7233], ["O", 0.5209, 0.343, 0.6872], ["Sc", 0.4446, 0.0369, 0.5764], ["Sc", 0.8073, 0.9556, 0.7761], ["O", 0.8113, 0.2601, 0.2799], ["Sc", 0.1831, 0.6392, 0.5579], ["O", 0.0995, 0.7092, 0.4969], ["Sc", 0.2167, 0.1364, 0.5372], ["O", 0.7252, 0.7421, 0.7426], ["O", 0.2906, 0.2635, 0.7731], ["O", 0.6796, 0.4, 0.4074], ["O", 0.3941, 0.054, 0.771], ["O", 0.6233, 0.7194, 0.2286], ["O", 0.0051, 0.4416, 0.6928], ["Sc", 0.9122, 0.1876, 0.3391], ["Sc", 0.3867, 0.1985, 0.2818], ["Sc", 0.457, 0.6147, 0.6119], ["O", 0.8828, 0.8809, 0.594], ["O", 0.8534, 0.0026, 0.6948], ["Sc", 0.9349, 0.7538, 0.7622], ["Sc", 0.6661, 0.6386, 0.8622], ["Sc", 0.3513, 0.8483, 0.7621], ["O", 0.0913, 0.3892, 0.3345], ["O", 0.7384, 0.3759, 0.6115], ["O", 0.2094, 0.0795, 0.6961], ["Sc", 0.0237, 0.8038, 0.5477], ["O", 0.4169, 0.3597, 0.229], ["O", 0.0706, 0.9131, 0.373], ["Hf", 0.6923, 0.31, 0.3356], ["Sc", 0.6368, 0.99, 0.6727], ["Sc", 0.5358, 0.5463, 0.2696], ["O", 0.3556, 0.3756, 0.609], ["O", 0.7137, 0.3162, 0.5002], ["O", 0.2775, 0.7714, 0.6897], ["O", 0.243, 0.5543, 0.6234], ["O", 0.808, 0.1352, 0.6207], ["Sc", 0.9915, 0.0031, 0.4251], ["O", 0.2301, 0.1951, 0.3264], ["Sc", 0.6566, 0.5105, 0.7502], ["Sc", 0.7075, 0.6904, 0.4995], ["O", 0.6103, 0.0392, 0.5418], ["O", 0.2795, 0.1253, 0.8598], ["Sc", 0.1713, 0.8663, 0.6664], ["O", 0.1758, 0.9821, 0.5979], ["O", 0.0549, 0.2048, 0.4116], ["H", 0.7552, 0.1918, 0.2529], ["H", 0.8909, 0.5131, 0.2758], ["H", 0.3508, 0.3381, 0.1998], ["H", 0.9526, 0.1313, 0.2319], ["H", 0.2529, 0.0811, 0.895], ["H", 0.6623, 0.8811, 0.8746], ["H", 0.5243, 0.4161, 0.9339], ["H", 0.8844, 0.2246, 0.8042]]}, "structure_after_r2scan": {"lattice_angstrom": [[11.0, 0.0, 0.0], [-5.5, 9.526, 0.0], [0.0, 0.0, 24.571]], "sites_fractional": [["Mo", 0.1268, 0.604, 0.0658], ["S", 0.7927, 0.2707, 0.0026], ["S", 0.7943, 0.2692, 0.13], ["Mo", 0.2928, 0.9372, 0.0659], ["S", 0.9596, 0.6018, 0.0023], ["S", 0.9615, 0.6059, 0.1299], ["Mo", 0.1247, 0.1014, 0.0638], ["S", 0.7912, 0.7685, 0.0014], ["S", 0.7946, 0.7711, 0.129], ["Mo", 0.2927, 0.4368, 0.0644], ["S", 0.9578, 0.103, 0.0011], ["S", 0.9602, 0.1028, 0.1283], ["Mo", 0.4597, 0.7703, 0.0662], ["S", 0.1259, 0.4376, 0.0016], ["S", 0.127, 0.4365, 0.1289], ["Mo", 0.4591, 0.2693, 0.0665], ["S", 0.1269, 0.9353, 0.0008], ["S", 0.1246, 0.9366, 0.1286], ["Mo", 0.6263, 0.6042, 0.0665], ["S", 0.2944, 0.2699, 0.0012], ["S", 0.2875, 0.2661, 0.1268], ["Mo", 0.7923, 0.9361, 0.0652], ["S", 0.461, 0.6053, 0.0022], ["S", 0.4577, 0.6021, 0.1293], ["Mo", 0.6264, 0.1038, 0.0661], ["S", 0.2936, 0.7707, 0.0025], ["S", 0.2929, 0.7708, 0.1297], ["Mo", 0.7952, 0.437, 0.0671], ["S", 0.46, 0.1041, 0.0026], ["S", 0.459, 0.1032, 0.1302], ["Mo", 0.9596, 0.7698, 0.0647], ["S", 0.6288, 0.4363, 0.0055], ["S", 0.6269, 0.4371, 0.1304], ["Mo", 0.9598, 0.2701, 0.0653], ["S", 0.6253, 0.9371, 0.0023], ["S", 0.6271, 0.9369, 0.1297], ["O", 0.1142, 0.2652, 0.6687], ["Hf", 0.2554, 0.3736, 0.3665], ["Sc", 0.8821, 0.5576, 0.4571], ["Sc", 0.8187, 0.2908, 0.5615], ["O", 0.8702, 0.993, 0.3609], ["Sc", 0.6785, 0.8508, 0.3939], ["O", 0.6966, 0.8547, 0.8423], ["O", 0.6369, 0.8034, 0.5534], ["O", 0.3038, 0.8139, 0.3856], ["O", 0.5209, 0.1484, 0.3151], ["Sc", 0.175, 0.8569, 0.4265], ["O", 0.3292, 0.6698, 0.7756], ["O", 0.4205, 0.5334, 0.3333], ["Sc", 0.9201, 0.2446, 0.6943], ["O", 0.5753, 0.9195, 0.75], ["O", 0.4118, 0.3737, 0.4223], ["O", 0.5406, 0.5566, 0.7954], ["O", 0.7962, 0.6792, 0.4225], ["Sc", 0.2249, 0.5761, 0.7022], ["O", 0.5845, 0.9386, 0.4367], ["O", 0.4002, 0.5364, 0.6995], ["O", 0.8381, 0.5783, 0.7173], ["Sc", 0.9032, 0.7293, 0.3453], ["O", 0.1282, 0.9878, 0.4842], ["Sc", 0.0918, 0.0221, 0.2921], ["O", 0.6417, 0.5908, 0.6367], ["Sc", 0.0559, 0.3455, 0.4712], ["O", 0.3657, 0.6303, 0.5328], ["O", 0.6096, 0.9085, 0.3281], ["Sc", 0.5025, 0.8368, 0.5087], ["O", 0.4846, 0.0529, 0.6543], ["Sc", 0.914, 0.543, 0.6514], ["Sc", 0.4545, 0.3537, 0.8253], ["O", 0.9443, 0.1006, 0.2671], ["O", 0.8714, 0.5322, 0.3115], ["O", 0.8707, 0.1848, 0.4999], ["Hf", 0.2091, 0.064, 0.7796], ["O", 0.8297, 0.9203, 0.4737], ["O", 0.5791, 0.7939, 0.6607], ["O", 0.1565, 0.8548, 0.7626], ["O", 0.9994, 0.9715, 0.7877], ["Sc", 0.5715, 0.4091, 0.5916], ["O", 0.5572, 0.6731, 0.4416], ["O", 0.2184, 0.328, 0.5114], ["O", 0.4366, 0.2148, 0.5436], ["O", 0.9229, 0.1887, 0.7772], ["Sc", 0.7683, 0.79, 0.6553], ["O", 0.4933, 0.1206, 0.4347], ["O", 0.0245, 0.6781, 0.394], ["Hf", 0.0416, 0.048, 0.6465], ["O", 0.9771, 0.4466, 0.4324], ["O", 0.9821, 0.8456, 0.6794], ["Sc", 0.7594, 0.8774, 0.2791], ["O", 0.7565, 0.1991, 0.3806], ["Sc", 0.3924, 0.504, 0.4805], ["O", 0.242, 0.5037, 0.4284], ["O", 0.3495, 0.8572, 0.549], ["Sc", 0.1335, 0.5746, 0.3819], ["O", 0.9255, 0.8361, 0.2764], ["O", 0.5596, 0.4966, 0.5195], ["O", 0.7219, 0.1921, 0.7139], ["O", 0.0548, 0.145, 0.5746], ["O", 0.0366, 0.4308, 0.5512], ["Sc", 0.6896, 0.1487, 0.4583], ["O", 0.5485, 0.4753, 0.8939], ["Sc", 0.1645, 0.3641, 0.5893], ["O", 0.6946, 0.7066, 0.3324], ["Sc", 0.5339, 0.3016, 0.4656], ["Sc", 0.4955, 0.9807, 0.3659], ["Sc", 0.5198, 0.709, 0.748], ["O", 0.5999, 0.3535, 0.7776], ["O", 0.8466, 0.671, 0.8317], ["O", 0.8518, 0.6515, 0.5272], ["Sc", 0.3204, 0.3247, 0.6887], ["Sc", 0.8231, 0.0116, 0.5474], ["Sc", 0.5934, 0.537, 0.3837], ["O", 0.0748, 0.7097, 0.6098], ["O", 0.2446, 0.0584, 0.245], ["O", 0.5843, 0.4182, 0.3088], ["Hf", 0.5501, 0.2003, 0.7205], ["O", 0.5139, 0.335, 0.6771], ["Sc", 0.4502, 0.0494, 0.5733], ["Sc", 0.8215, 0.9718, 0.7729], ["O", 0.8186, 0.2751, 0.2791], ["Sc", 0.1921, 0.6533, 0.5567], ["O", 0.104, 0.7191, 0.4952], ["Sc", 0.2249, 0.1508, 0.5359], ["O", 0.7381, 0.7572, 0.7404], ["O", 0.3029, 0.2788, 0.77], ["O", 0.6879, 0.4177, 0.4063], ["O", 0.4046, 0.0662, 0.7703], ["O", 0.6311, 0.7413, 0.228], ["O", 0.0129, 0.4554, 0.6895], ["Sc", 0.9201, 0.2044, 0.34], ["Sc", 0.3981, 0.2205, 0.2793], ["Sc", 0.463, 0.6214, 0.6116], ["O", 0.8952, 0.8931, 0.5908], ["O", 0.8582, 0.0125, 0.6906], ["Sc", 0.9396, 0.7616, 0.7634], ["Sc", 0.6828, 0.6609, 0.8547], ["Sc", 0.3542, 0.857, 0.7624], ["O", 0.1014, 0.4059, 0.3333], ["O", 0.7521, 0.3946, 0.6115], ["O", 0.2159, 0.0899, 0.695], ["Sc", 0.0328, 0.8174, 0.5474], ["O", 0.4157, 0.3844, 0.2282], ["O", 0.0799, 0.9294, 0.3716], ["Hf", 0.7005, 0.3273, 0.3349], ["Sc", 0.6392, 0.9996, 0.6699], ["Sc", 0.5448, 0.5679, 0.2697], ["O", 0.362, 0.3903, 0.6062], ["O", 0.72, 0.3304, 0.4997], ["O", 0.2814, 0.7789, 0.6898], ["O", 0.253, 0.5672, 0.6226], ["O", 0.8162, 0.1499, 0.6178], ["Sc", 0.9996, 0.0175, 0.4241], ["O", 0.2434, 0.2119, 0.3263], ["Sc", 0.64, 0.5197, 0.7265], ["Sc", 0.7171, 0.7067, 0.4987], ["O", 0.6183, 0.0505, 0.5405], ["O", 0.2976, 0.15, 0.8572], ["Sc", 0.1823, 0.8807, 0.666], ["O", 0.1877, 0.998, 0.5965], ["O", 0.063, 0.2197, 0.4097], ["H", 0.755, 0.198, 0.2562], ["H", 0.9025, 0.5303, 0.275], ["H", 0.3292, 0.3611, 0.2102], ["H", 0.964, 0.1541, 0.2339], ["H", 0.2806, 0.1059, 0.8922], ["H", 0.6454, 0.8917, 0.861], ["H", 0.5735, 0.4424, 0.9263], ["H", 0.8903, 0.2382, 0.7997]]}, "definitions": "The barrier for holes is the channel's valence edge less the insulator's, and that for electrons is the insulator's conduction edge less the channel's. By our own rule, the glass's valence edge passes over one filled level for every 20 anions, which in oxides usually puts it 0.2 to 0.7 eV under the highest, and with nitrogen can put it further. Its conduction edge passes over up to as many empty levels that are spread over fewer than ten atoms.", "run_times": ["r²SCAN and HSE06 on the channel in our DFT code, 2 runs (3 to 12 atoms): 8 to 30 s each on 16 vCPUs (AMD EPYC, Intel Xeon).", "melt, quench and vibrations of the glass with PET-MAD, 6 runs (102 atoms): 848 to 882 s each on 4 vCPUs (Intel Xeon).", "r²SCAN relaxation of the glass in our DFT code, 6 runs (102 atoms): 96 to 300 s each on 16 vCPUs (AMD EPYC, Intel Xeon).", "levels of the glass in our DFT code, once with HSE06 and twice with dielectric-dependent PBE0, 6 runs (102 atoms): 408 to 604 s each on 16 vCPUs (AMD EPYC, Intel Xeon).", "melt and quench of the film with PET-MAD, 16 runs (132 atoms): 2,021 to 2,594 s each on 4 vCPUs (AMD EPYC).", "relaxation of the sheet on the film with PET-MAD and D3, 16 runs (168 atoms): 514 to 681 s each on 4 vCPUs (AMD EPYC).", "r²SCAN+rVV10 relaxation of the stack in our DFT code, 16 runs (168 atoms): 72 to 140 s each on 16 vCPUs (AMD EPYC, Intel Xeon)."]}